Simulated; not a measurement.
{"formula": "CaIr2Al9", "space_group": "P6/mmm", "property": "electric field gradients and quadrupole couplings", "method": {"name": "r²SCAN", "program": "dft", "known_error": "These runs use's own PAW data, which differ from the ground state's."}, "notes": ["The gradients are for atoms at rest. Vzz is the tensor's principal value of largest size. A coupling is the size of eQVzz/h, for the isotope's tabulated quadrupole moment Q (Stone, IAEA, INDC(NDS)-0833, 2021). A site's number counts its element's sites in the structure's order.", "Spin–orbit coupling is left out, which can move the gradients at and beside Ir. In our tests it moved some heavy elements' by next to nothing, and Bi's in Bi₂Se₃ by over half."], "caution": "Some of these results are doubtful; see the notes after them.", "structure": {"cell": {"a": 8.121, "c": 3.936}, "sites": [["Ca", "1a", 0, 0, 0], ["Ir", "2c", "1/3", "2/3", 0], ["Al", "3f", 0.5, 0, 0], ["Al", "6m", 0.2093, 0.4186, 0.5]], "relaxed_in": "r²SCAN", "starting_structure": "a calculated one from the Alexandria database"}, "values": {"sites": {"Ca": {"Vzz_1e21_V_per_m2": -0.89, "asymmetry": 0.0, "isotope": "43Ca", "quadrupole_coupling_size_MHz": 0.878, "highest_NQR_line_MHz": 0.188}, "Ir": {"Vzz_1e21_V_per_m2": -4.33, "asymmetry": 0.0, "Vzz_axis": "along c", "isotope": "191Ir", "quadrupole_coupling_size_MHz": 85.5, "highest_NQR_line_MHz": 42.7}, "Al1": {"Vzz_1e21_V_per_m2": -7.62, "asymmetry": 0.34, "isotope": "27Al", "quadrupole_coupling_size_MHz": 27.0, "highest_NQR_line_MHz": 7.93}, "Al2": {"Vzz_1e21_V_per_m2": -0.68, "asymmetry": 0.79, "isotope": "27Al", "quadrupole_coupling_size_MHz": 2.4, "highest_NQR_line_MHz": 0.658}}}, "ground_state": {"method": "r²SCAN", "program": "dft", "energy_above_hull_meV_per_atom": 62, "magnetic_order": "none"}, "notes_on_the_results": {"notes": ["At Ir, a coarser mesh of k-points changes the gradient by 10%.", "By Löwdin's projections in the DFT code, Ir's d orbitals hold 8.24 electrons, and dxy + dx²−y² − (dxz + dyz)/2 − dz² is −0.07, with z along the axis of Vzz. These counts move charge from anions to cations, so they compare only between sites with like neighbours, and to about 0.03 electron. A positive imbalance makes Vzz more positive, but uneven p orbitals, which aren't counted, often outweigh it.", "The gradient at Ir is less sure than the known error says.", "At Ca, Al1 and Al2, a coarser mesh of k-points may change the gradient by up to a quarter, or by 0.04 × 10²¹ V/m² where it is small."]}, "run_times": {"this_property": ["r²SCAN single point with electric field gradients (12 atoms, 1,024 k-points): 19 s on 4 vCPUs (Intel Xeon).", "r²SCAN single point with electric field gradients on a coarser k-mesh as a check (12 atoms, 468 k-points): 26 s on 4 vCPUs (Intel Xeon).", "r²SCAN single point (12 atoms, 468 k-points): 19 s on 4 vCPUs (Intel Xeon).", "Together these used 4.3 vCPU-minutes."]}}